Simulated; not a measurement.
{"formula": "Pd3CdH", "space_group": "Pm-3m", "property": "relaxed structure and formation energy", "method": {"name": "r²SCAN", "program": "dft", "known_error": "On compounds other than oxides and halides in our tests, it missed measured formation enthalpies by 0.06 eV per atom and volumes by 1.6% on average. Its competing phases and elements may have used any of our builds. Put on one zero, their energies agreed within 0.13 meV per atom in nine of ten, but about one magnetic run in fifty ended in another state."}, "notes": ["A learned potential took the relaxation's first steps, and DFT finished it. No distortion of lower symmetry was looked for, except any that an order of spins or orbitals brings, so the crystal may be unstable against one.", "The hull is built from a list of measured and predicted phases of these elements, in the same method. Most of those were relaxed by a learned potential and then loosely by DFT, which in a few left the potential's cell as it was.", "In our tests the cohesive energies of 22 transition metals missed by 0.4 eV per atom on average, and a compound carries its elements' errors in proportion.", "The states at the Fermi level are averaged over about 0.1 eV.", "The formation energy leaves out zero-point energy, which matters with so much hydrogen.", "The formation energy is relative to fcc Pd (ferromagnetic in r²SCAN, unlike the real metal; the moments lower that metal by about 10 meV per Pd atom), hcp Cd and H₂ molecules.", "Our list of phases has no other structure of this formula, so none was compared."], "structure": {"cell": {"a": 4.037}, "sites": [["Pd", "3c", 0, 0.5, 0.5], ["Cd", "1a", 0, 0, 0], ["H", "1b", 0.5, 0.5, 0.5]], "relaxed_in": "r²SCAN", "before_relaxation": {"source": "a calculated one, made by putting other elements into a structure from the Materials Project or the Crystallography Open Database and relaxing it with the learned potential PET-OMat", "space_group": "Pm-3m", "cell": {"a": 4.077}, "sites": [["Pd", "3c", 0, 0.5, 0.5], ["Cd", "1a", 0, 0, 0], ["H", "1b", 0.5, 0.5, 0.5]]}}, "values": {"formation_energy_eV_per_atom": -0.31, "energy_above_hull_meV_per_atom": 0, "cohesive_energy_eV_per_atom": 3.45, "band_gap_eV": 0.0, "states_at_fermi_level_per_eV_per_atom": 0.55, "unenhanced_sommerfeld_coefficient_mJ_per_K2_per_mol_of_atoms": 1.3, "density_g_per_cm3": 10.92, "volume_Å3_per_atom": 13.16, "magnetic_order": "none", "dimensions_of_bonding": 3, "is_polar": false, "nearest_neighbours_Å": {"Pd–H": 2.02, "Pd–Cd": 2.85}, "neighbours": {"Pd": "2 H at 2.02 Å (180° apart), 8 Pd at 2.85 Å and 4 Cd at 2.85 Å", "Cd": "12 Pd at 2.85 Å [cuboctahedron]", "H": "6 Pd at 2.02 Å [HPd₆ octahedron]"}, "lowest_mixture_of_other_formulas": [{"formula": "Pd6Cd2H", "space_group": "Fm-3m", "share_of_atoms": 0.36, "formation_energy_eV_per_atom": -0.29, "structure_is_from": "Alexandria"}, {"formula": "Pd5Cd3", "space_group": "Cmmm", "share_of_atoms": 0.32, "formation_energy_eV_per_atom": -0.393, "structure_is_from": "Alexandria"}, {"formula": "PdH", "space_group": "F-43m", "share_of_atoms": 0.32, "formation_energy_eV_per_atom": -0.11, "structure_is_from": "OQMD"}], "energy_above_that_mixture_meV_per_atom": -44}, "notes_on_the_results": {"notes": ["The PdH in the mixture lies 51 meV per atom below a measured form, which is in space group Fm-3m (COD 1539199).", "The relaxed crystal is itself among the listed phases, one from Alexandria.", "No lower state came from starting with parallel spins."]}, "run_times": {"relaxation_and_ground_state": ["The learned potential PET-MAD, first guess at the structure, which DFT may not use (5 atoms): 14 s on 4 vCPUs (AMD EPYC).", "r²SCAN single point, 5 runs (5 atoms): from 2 s (128 k-points, spin-polarised) to 3 s (500 k-points, spin-polarised, light settings) on 4 vCPUs (AMD EPYC), summing to 13 s.", "r²SCAN relaxation (5 atoms, 9×9×9 k-mesh, 4 steps): 3 s on 4 vCPUs (AMD EPYC).", "r²SCAN single point with band energies (5 atoms, 686 k-points, bands at 140 k-points): 4 s on 4 vCPUs (AMD EPYC).", "Together these used 2.3 vCPU-minutes."]}}